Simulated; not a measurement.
{"formula": "MnAl12", "space_group": "Im-3", "property": "electric field gradients and quadrupole couplings", "method": {"name": "r²SCAN", "program": "dft", "known_error": "In our tests on 74 crystals, none a known magnet or with a U, 83 quadrupole couplings lay typically 10% from the measured ones, but small ones can be far off, and in four salts with nearly degenerate d orbitals Fe's Mössbauer splittings were mostly 1.6 to 3 times too large."}, "notes": ["The gradients are for atoms at rest. Vzz is the tensor's principal value of largest size. A coupling is the size of eQVzz/h, for the isotope's tabulated quadrupole moment Q (Stone, IAEA, INDC(NDS)-0833, 2021).", "The gradients are those of the magnetic state, whose order, uneven filling of the orbitals or slight distortion can give a site a gradient or an asymmetry that the structure's symmetry forbids. Where it makes a site's atoms differ, the largest is given. An NQR line leaves out the hyperfine field of that order, which would split it.", "The remaining notes are on the crystal's structure and ground state.", "r²SCAN can give a metal moments that are too large, or that the real one lacks, and can choose the wrong order."], "caution": "Some of these results are doubtful; see the notes after them.", "structure": {"cell": {"a": 7.457}, "sites": [["Mn", "2a", 0, 0, 0], ["Al", "24g", 0, 0.1868, 0.3042]], "relaxed_in": "r²SCAN", "starting_structure": "a calculated one from the Materials Project"}, "values": {"sites": {"Mn": {"Vzz_1e21_V_per_m2": 0.0}, "Al": {"Vzz_1e21_V_per_m2": -1.15, "asymmetry": 0.95, "Vzz_axis": "along ⟨110⟩", "isotope": "27Al", "quadrupole_coupling_size_MHz": 4.07, "highest_NQR_line_MHz": 1.09}}}, "ground_state": {"method": "r²SCAN", "program": "dft", "energy_above_hull_meV_per_atom": 3, "magnetic_order": "antiferromagnetic"}, "notes_on_the_results": {"notes": ["By Löwdin's projections, Al's p orbital along the axis of Vzz holds 0.75 electrons, and the two across it 0.68 each on average. These counts move charge from anions to cations, so they compare only between sites with like neighbours, and to about 0.03 electron. So small an imbalance says little about the gradient.", "Where the asymmetry is near 1, Vzz's sign and axis say little."]}, "run_times": {"this_property": ["r²SCAN single point with electric field gradients, 2 runs (26 atoms, spin-polarised): 6 s (128 k-points) and 19 s (250 k-points) on 16 vCPUs (AMD EPYC).", "r²SCAN single point (26 atoms, 250 k-points, spin-polarised): 9 s on 16 vCPUs (AMD EPYC).", "Together these used 9.1 vCPU-minutes."]}}